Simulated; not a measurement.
{"formula": "BaAgScTe3", "space_group": "Cmcm", "property": "lattice thermal conductivity", "of": {"temperature_K": 300}, "method": {"name": "the phonons' Boltzmann equation with three-phonon, four-phonon and isotope scattering, and wave-like tunnelling between branches, on forces from r²SCAN+rVV10", "program": "The DFT code, phono3py 4.13 and FourPhonon 1.3, with our own scripts for the force constants", "known_error": "In our test of r²SCAN near 300 K on 44 crystals that are bonded in three dimensions, it lay typically 13% above single crystals' measured values and 50% above polycrystals', and one in ten was off by a factor of 2."}, "notes": ["The crystal is taken as perfectly ordered, and any mixing of its elements on one kind of site, as in a solid solution, would usually lower the conductivity, and greatly if their masses differ widely.", "The conductivity is a mean over directions, for the perfect lattice as it is at 0 K, whether or not that survives to this temperature.", "The force constants were fitted to the forces in 118 randomly displaced supercells, with Born charges found by perturbation theory with r²SCAN.", "The strongest bonds set the cubic forces' share, which says little of a loosely held atom.", "The carriers' medians are weighted by the heat that each mode carries, and that of the free path needn't be the product of the other two. These medians follow whichever modes still carry the heat, so more scattering can raise them.", "Branches are counted from the lowest at each wavevector.", "The phonons' mesh has 750 wavevectors, and a listed mode's share of the heat is that of all its equivalent wavevectors together. The modes nearest Γ also stand for the longer waves that the mesh misses, so their shares, and those of the lowest frequencies, depend on the mesh.", "Tunnelling between branches is in the conductivity, and is left out of the shares of the heat and of the medians.", "An element's sites are numbered in the order in which the structure lists them.", "Wavevectors q are in the reciprocal axes of the conventional cell.", "The values leave out spin–orbit coupling.", "The remaining notes are on the crystal's structure and ground state.", "r²SCAN+rVV10 puts Cu's and Ag's filled d levels too high, so such a compound's gap is typically 0.6 to 1.1 eV too narrow, and can close.", "With spin–orbit coupling a gap in r²SCAN+rVV10 is usually too narrow, so it needn't be nearer the real one than the gap without."], "caution": "The crystal's structure or ground state is in some doubt; see the notes after the results.", "structure": {"cell": {"a": 4.415, "b": 14.772, "c": 11.149}, "sites": [["Ag", "4c", 0, 0.4648, 0.25], ["Ba", "4c", 0, 0.7575, 0.25], ["Sc", "4a", 0, 0, 0], ["Te", "4c", 0, 0.0768, 0.25], ["Te", "8f", 0, 0.3653, 0.0419]], "relaxed_in": "r²SCAN+rVV10", "starting_structure": "a calculated one, made by putting other elements into a structure from the Materials Project or the Crystallography Open Database and relaxing it with the learned potential PET-OMat"}, "values": {"conductivity_W_per_m_K": 1.3, "conductivity_by_axis_W_per_m_K": {"a": 1.8, "b": 0.94, "c": 1.1}, "isotopically_pure_conductivity_W_per_m_K": 1.3, "conductivity_in_100_nm_grains_W_per_m_K": 0.97, "conductivity_by_axis_within_one_100_nm_grain_W_per_m_K": {"a": 1.4, "b": 0.62, "c": 0.88}, "frequency_below_which_heat_is_carried_in_100_nm_grains_cm-1": {"50%": 38, "90%": 140}, "percent_of_heat_by_the_lowest_three_branches_in_100_nm_grains": 54, "lattice_thermal_diffusivity_mm2_per_s": 0.94, "isochoric_heat_capacity_MJ_per_m3_K": 1.34, "heat_carriers": {"median_free_path_nm": 18, "median_speed_km_per_s": 1.6, "median_lifetime_ps": 11, "percent_of_heat_capacity_that_carries_half_the_heat": 1.1}, "frequency_below_which_heat_is_carried_cm-1": {"50%": 30, "90%": 100}, "percent_of_heat_by_frequency_cm-1": {"0 to 20": 25, "20 to 40": 39, "40 to 60": 12, "60 to 80": 9, "80 to 100": 5, "100 to 120": 1, "120 to 140": 1, "140 to 160": 3, "over 160": 5}, "percent_of_heat_by_branch": {"1": 22, "2": 18, "3": 24, "4": 3, "5": 3, "6": 1, "7 to 36": 28}, "modes_that_carry_the_most_heat": [{"branch": 3, "at": "q = (0, 1/5, 0)", "equivalent_wavevectors": 2, "frequency_cm-1": 14, "speed_km_per_s": 3.1, "lifetime_ps": 130, "percent_of_heat": 5.2}, {"branch": 3, "at": "q = (1/15, 0, 0)", "equivalent_wavevectors": 2, "frequency_cm-1": 18, "speed_km_per_s": 3.5, "lifetime_ps": 62, "percent_of_heat": 3.7}, {"branch": 1, "at": "q = (1/15, 1/5, 0)", "equivalent_wavevectors": 4, "frequency_cm-1": 11, "speed_km_per_s": 1.6, "lifetime_ps": 120, "percent_of_heat": 2.7}, {"branch": 3, "at": "q = (1/15, 1/5, 0)", "equivalent_wavevectors": 4, "frequency_cm-1": 25, "speed_km_per_s": 3.5, "lifetime_ps": 21, "percent_of_heat": 2.1}, {"branch": 3, "at": "q = (1/15, 1/5, 1/5)", "equivalent_wavevectors": 8, "frequency_cm-1": 30, "speed_km_per_s": 3.0, "lifetime_ps": 14, "percent_of_heat": 2.0}, {"branch": 3, "at": "q = (1/15, 0, 1/5)", "equivalent_wavevectors": 4, "frequency_cm-1": 27, "speed_km_per_s": 3.2, "lifetime_ps": 21, "percent_of_heat": 1.9}, {"branch": 3, "at": "q = (0, 1/5, 1/5)", "equivalent_wavevectors": 4, "frequency_cm-1": 25, "speed_km_per_s": 3.2, "lifetime_ps": 16, "percent_of_heat": 1.5}, {"branch": 3, "at": "q = (0, 0, 1/5)", "equivalent_wavevectors": 2, "frequency_cm-1": 22, "speed_km_per_s": 3.4, "lifetime_ps": 19, "percent_of_heat": 1.3}], "heat_capacity_weighted_anharmonic_linewidth_percent_of_frequency": 3.4, "cubic_forces_at_classical_thermal_displacements_percent_of_harmonic": 23, "four_phonon_percent_of_heat_carrying_phonons_scattering": 12, "tunnelling_percent_of_conductivity": 11}, "ground_state": {"method": "r²SCAN+rVV10", "program": "dft", "energy_above_hull_meV_per_atom": 21, "magnetic_order": "none"}, "notes_on_the_results": {"notes": ["The conductivity would be 14% higher without four-phonon scattering, and 1% lower in the relaxation-time approximation.", "Our own correction for the longest sound waves, which phono3py's mesh samples poorly, gives 10% of the conductivity.", "The grains' walls are taken to scatter every phonon. The conductivity in grains includes 0.14 W/(m K) of tunnelling, which was calculated again with the walls' scattering added to the modes' widths. The values by axis within one grain include tunnelling.", "Tunnelling isn't calculated again for the mean values without four-phonon scattering and with one isotope of each element, but is held at 0.14 W/(m K).", "By the fitted force constants, the lowest optical mode at Γ is 38 cm⁻¹, moving the atoms mostly along a, with 53% of its kinetic energy on Ag, 32% on Te (32% on Te1) and 14% on Ba; and the lowest mode of the waves that double the cell, at q = (0, 0, 1/2), is 24 cm⁻¹, moving the atoms mostly along b, with 57% of its kinetic energy on Te (40% on Te2 and 17% on Te1), 21% on Ba and 15% on Ag. Under 40 cm⁻¹ the fit can be off by tens of cm⁻¹, and can hide a weak instability. A mode can be low because its atoms are heavy, so these shares needn't show which atom is held most loosely.", "A separate calculation of its harmonic spectrum, by frozen waves, found no imaginary mode at its own wavevectors.", "The remaining notes are on the crystal's structure and ground state.", "The crystal lies 21 meV per atom above another structure of this formula, one from OQMD in space group Pnma."]}, "run_times": {"this_property": ["Drawing of randomly displaced supercells: 2 s on 4 vCPUs (AMD EPYC).", "r²SCAN+rVV10 single point, 122 runs: from 8 s (36 atoms, 2×2×2 k-mesh) to 54 s (60 atoms, 2×2×2 k-mesh) on 16 vCPUs, summing to 52 min.", "r²SCAN DFPT permittivity and Born charges with their ground state (12 atoms, 80 k-points, 240-point k-mesh for the density and further k-points of its own for the field's response): 4.1 min on 16 vCPUs (Intel Xeon).", "phono3py and FourPhonon, phonon Boltzmann transport with three-phonon scattering and randomly sampled four-phonon processes, after a fit of force constants to given forces (12 atoms, 750 three-phonon q-points): 3.8 min on 16 vCPUs (AMD EPYC).", "Together these used 16 vCPU-hours."]}}